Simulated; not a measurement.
{"formula": "VPdCu", "space_group": "P4/nmm", "property": "optical response and colour of a metal", "method": {"name": "r²SCAN", "program": "dft", "known_error": "In our tests on 21 metals, its reflectance near 633 nm missed the measured one by 4 percentage points in the median, but by 19 to 28 in copper, TiN and AuAl₂, and in an earlier test by 38 in VN."}, "notes": ["The spectrum is that of independent particles, without local fields or spin–orbit coupling. The free electrons' damping isn't calculated, but taken as 0.1 eV. The transitions between bands are smeared by 0.1 eV, and their lifetimes, which would smooth peaks and dips, are left out.", "A reflectance is a flat surface's at normal incidence, and the colour is that of its mirror reflection in daylight. They and ε are means over polarisations. The film is free-standing and has that mean ε, and the sunlight is AM1.5G. The sphere is far smaller than the wavelength, and a value for a range is a mean over photon energy.", "r²SCAN puts the filled d bands of Cu too high, so any transitions from them begin too low, in a true metal by some tenths of an eV. These are the figures of the magnetic order that is given, and can change much with that order. The plasma energy and colour can be far off if the moments are false.", "The lowest plasmon is taken as the first energy at which ε₁ rises through zero with an ε₂ under 2, or under 5 if that zero is sharp. The strongest peak of energy loss can lie far higher. Over 8 eV ε₁ often grazes zero, so the plasmon can be many eV wide, and another zero could have counted. Its energy hasn't been tested against measurement.", "The remaining notes are on the crystal's structure and ground state.", "r²SCAN can give a metal moments that are too large, or that the real one lacks, and can choose the wrong order."], "caution": "The crystal's structure or ground state is in some doubt; see the notes after the results.", "values": {"unscreened_plasma_energy_of_free_electrons_eV": 4.67, "least_unscreened_plasma_energy_over_polarisations_eV": 3.93, "polarisation_of_plasmon_and_onset": "across c", "lowest_plasmon_eV": 10.52, "interband_onset_eV": null, "reflectance_percent": {"450 nm": 59, "550 nm": 64, "633 nm": 61, "650 nm": 61}, "permittivity_at_633_nm": {"ε1": -1.2, "ε2": 30}, "interband_ε2": {"0.5 eV": 80, "0.75 eV": 58, "1 eV": 40, "1.25 eV": 35, "1.5 eV": 31, "2 eV": 30, "3 eV": 17, "5 eV": 7.2}, "plasmonic_quality_−ε1/ε2_at_633_nm": 0.04, "colour_CIELAB": {"L*": 83, "a*": -3, "b*": 3, "C*": 4}, "sunlight_absorbed_by_an_opaque_piece_percent": 35, "daylight_through_a_10_nm_film_percent": 15, "width_of_hyperbolic_range_eV": 0.0, "absorption_of_a_small_sphere_in_water_um2_per_um3": {"400 to 700 nm": 12, "700 to 1350 nm": 4.2}, "mean_interband_ε2_from_800_to_2500_nm": 46}, "structure": {"origin_choice": 2, "cell": {"a": 3.008, "c": 8.812}, "sites": [["V", "2c", 0.25, 0.25, 0.0821], ["Pd", "2c", 0.25, 0.25, 0.7462], ["Cu", "2c", 0.25, 0.25, 0.4312]], "relaxed_in": "r²SCAN", "starting_structure": "a calculated one from the Alexandria database"}, "ground_state": {"method": "r²SCAN", "program": "dft", "energy_above_hull_meV_per_atom": 43, "magnetic_order": "ferromagnetic", "kind_of_order_is_decided_in_this_method": false}, "notes_on_the_results": {"notes": ["The free electrons' plasma energy is 4.67 eV (5.0 across c and 3.9 along c). The plasmon is given for light polarised across c, where the crystal conducts best. With the transitions between bands, the lowest plasmon lies at 10.52 eV, where that polarisation's ε₁ rises through zero and ε₂, with the free electrons' part, is 1.8.", "For light polarised across c, the ε₂ of the transitions between bands is already over 1 at 0.3 eV, the lowest energy that is looked at, so no onset is given. A clear window, in which it stays under 1 just above the plasmon, is looked for only where the plasmon lies under 5 eV.", "At 633 nm, by axis, ε is −4.2 + 28i across c and 4.7 + 34i along c.", "The absorption of a small sphere of it in water has no strong, clear peak between 0.5 and 5 eV, but rises to 74 μm² per μm³ by 5 eV. The sphere's plasmon needs ε₁ near −3.5 and a small ε₂.", "From 1.38 eV to 2.04 eV, ε₁ is negative for one polarisation and positive for another, and that is the widest of several such stretches. But to count as hyperbolic it has to be larger in size than ε₂ in both, and no such range is 0.05 eV wide. Within that stretch it comes nearest at 1.93 eV, where ε is −4.0 + 28i across c and 4.8 + 33i along c.", "The remaining notes are on the crystal's structure and ground state.", "The magnetic order is undecided, since the lowest states are too close to rank with confidence."]}, "run_times": {"this_property": ["r²SCAN single point with independent-particle optics (6 atoms, 1,024 k-points, 99 bands, k·p interpolation between the k-points, spin-polarised): 2.5 min on 4 vCPUs (AMD EPYC)."]}}